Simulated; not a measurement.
{"formula": "Zr2Co4P3", "space_group": "P-62m", "property": "orbital make-up of the electronic states", "method": {"name": "r²SCAN, with Löwdin's projections of the states", "program": "our DFT code", "known_error": "In our tests on 61 crystals, our DFT code and VASP agreed within 0.05 eV on a centre and 1 point on a share nine times in ten, but another choice of orbitals often changes a share by 10 to 60% of itself, and typically moves a centre by 0.1 eV, or by 0.3 for an early metal's d and 0.7 for a metal's p."}, "notes": ["Our DFT code projects the states on free atoms' orbitals, made orthogonal by Löwdin's method, and our own script averages over energy, so counts and shares are approximate.", "A shell's centre is the mean energy of the middle 80% of its filled states, over all its element's atoms, and its marks are the means around their 10% and 90% points. Its count includes its share of the bonds, so a formally empty shell has one too.", "Energies are from the Fermi level, and states are counted down to −12 eV, or −17 for Zr 4d and P 3p. A shell may have gaps between its marks, so its centre is a mean and needn't be a level. Weight in a distant band can pull a mark far out, and the centre too.", "Densities of states are of both spins, and are converged to about 5%, except beside narrow peaks and in dips. Those at the Fermi level are averaged over about 0.1 eV, so beside a steep edge they take in its tail.", "The rest of the states lies in shells that aren't named, such as most elements' outer s, or in no orbital, as between the atoms. Most metals' empty p shells aren't projected on, so their neighbours' counts and shares take in part of that weight.", "The remaining notes are on the crystal's structure and ground state.", "r²SCAN can give a metal moments that are too large, or that the real one lacks, and can choose the wrong order."], "caution": "The crystal's structure or ground state is in some doubt; see the notes after the results.", "values": {"filled_shells": {"Zr 4d": {"electrons_per_atom": 3.3, "centre_eV": -3.2, "lower_mark_eV": -8.4, "upper_mark_eV": -0.6}, "Co 3d": {"electrons_per_atom": 7.9, "centre_eV": -2.16, "lower_mark_eV": -4.6, "upper_mark_eV": -0.8}, "P 3p": {"electrons_per_atom": 3.7, "centre_eV": -5.32, "lower_mark_eV": -7.1, "upper_mark_eV": -2.7}}, "states_at_the_fermi_level_per_eV_per_atom": 0.37, "mean_states_per_eV_per_atom_in_ranges_from_the_fermi_level": {"−1.5 to 0 eV": 0.98, "−0.3 to 0 eV": 0.45, "0 to 0.3 eV": 0.23, "0 to 1.5 eV": 0.5}, "shares_at_the_fermi_level_percent": {"Co 3d": 69, "Zr 4d": 15, "P 3p": 12, "the rest": 4}, "states_at_the_fermi_level_per_eV_per_atom_of_its_element": {"Zr 4d": 0.26, "Co 3d": 0.57, "P 3p": 0.13}}, "structure": {"cell": {"a": 12.015, "c": 3.653}, "sites": [["Zr", "2c", "1/3", "2/3", 0], ["Zr", "3f", 0.4423, 0, 0], ["Zr", "3g", 0.8242, 0, 0.5], ["Co", "1a", 0, 0, 0], ["Co", "3g", 0.2772, 0, 0.5], ["Co", "6j", 0.1805, 0.373, 0], ["Co", "6k", 0.1261, 0.6439, 0.5], ["P", "3f", 0.1759, 0, 0], ["P", "3f", 0.6541, 0, 0], ["P", "6k", 0.1743, 0.4807, 0.5]], "relaxed_in": "r²SCAN", "starting_structure": "a calculated one from the Materials Project"}, "ground_state": {"method": "r²SCAN", "program": "our DFT code", "energy_above_hull_meV_per_atom": 0, "magnetic_order": "ferromagnetic", "kind_of_order_is_decided_in_this_method": false}, "notes_on_the_results": {"notes": ["Within 1.5 eV of the Fermi level the density of states, per eV and atom and averaged over about 0.1 eV, is highest (1.65) at −1.45 eV. Within 1.5 eV of the Fermi level it is lowest (0.20) at +0.15 eV.", "The remaining notes are on the crystal's structure and ground state.", "The magnetic order is undecided, since the lowest states are too close to rank with confidence."]}, "run_times": {"this_property": ["Our DFT code, r²SCAN single point with density of states (36 atoms, 160 k-points, 882-point k-mesh for the density of states, spin-polarised): 8.4 min on 16 vCPUs (AMD EPYC)."]}}